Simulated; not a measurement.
{"formula": "GaAl2N3", "space_group": "Cc", "property": "point defect", "of": {"defect": "Mg on Al's site", "site": ["Al", "4a", 0, 0.2512, 0.4998]}, "method": {"name": "HSE06 supercell at one k-point, with the atoms held where r²SCAN left them after a search in PBEsol, and corrected for its size", "program": "VASP 6.6.1, with our DFT code for the band gap and the permittivities, and pydefect 0.10.1 for the correction", "known_error": "Only two deep acceptors' levels were checked, which were 0.06 and 0.13 eV deeper than measured; it binds localised holes less deeply than our study in r²SCAN, by up to 2 eV in the widest gaps."}, "notes": ["Only the nearest neighbours are listed, so longer bonds may be left out.", "The remaining notes are on the crystal's structure and ground state.", "The gap in r²SCAN is typically 20 to 30% too narrow, by our tests."], "caution": "Some of these results are doubtful; see the notes after them.", "structure": {"cell": {"a": 5.403, "b": 9.359, "c": 5.404, "beta": 109.48}, "sites": [["Ga", "4a", 0, 0.0844, 0], ["Al", "4a", 0, 0.2512, 0.4998], ["Al", "4a", 0.4993, 0.0831, 0.4998], ["N", "4a", 0.3692, 0.4123, 0.118], ["N", "4a", 0.3716, 0.245, 0.6281], ["N", "4a", 0.3837, 0.083, 0.1286]], "relaxed_in": "r²SCAN", "starting_structure": "a calculated one from the Alexandria database"}, "values": {"host_band_gap_eV": 4.57, "stable_charges": [0, -1], "further_charges_may_be_stable": true, "transition_levels": [{"charges": "0/-1", "above_valence_band_eV": 0.74, "below_conduction_band_eV": 3.82}]}, "ground_state": {"method": "r²SCAN", "program": "our DFT code", "energy_above_hull_meV_per_atom": 18, "magnetic_order": "none"}, "notes_on_the_results": {"notes": ["Charges from +1 to −1 were calculated, in a supercell of 96 atoms whose images lie 10.8 Å apart. There, at one mean-value k-point, away from Γ, VASP relaxed ten defect structures with PBEsol, and then, with r²SCAN, the best at each charge that the defect held. A relaxation stops, often at its first step in the second functional, once it is predicted to gain under 4 meV more in the first or 8 meV in the second, and that gain is counted. One that runs out of steps may have up to 50 meV left. The size correction (after Kumagai and Oba) uses a static permittivity of 8.5 to 8.6 by axis. Of two sites it is on the one that is lowest at a charge of −1, by 0.02 eV in PBEsol. Its other charges were started only there, and on another site its levels may differ.", "VASP then ran HSE06 on two of the defect's structures and on the perfect cell, with the atoms held. Those are the states that were stable in r²SCAN or might become so, and the hybrid hasn't tested any other charge. The valence-band top is the perfect cell's highest level, moved by r²SCAN's step from its k-point to the true top, and the gap of 4.6 eV is HSE06's by our DFT code.", "As the Fermi level rises through the gap, the defect's charge goes from 0 to −1. (0/−1) lies 0.74 eV above the valence-band top and 3.82 eV below the conduction-band bottom. No positive state was found to be stable in the gap (but no starting structure put a second hole into the first one's distortion).", "Counting from the valence-band top, the study from r²SCAN's energies, in the same gap, has (0/−1) at 1.06 eV. That study's energy at a charge of 0 isn't plain r²SCAN's, whose self-interaction tends to spread a carrier. The trapped hole's energy is taken from its orbital, as calculated in the same structure without that carrier.", "At a charge of −1, it has 4 N at 2.02 Å, where Al had 4 N at 1.89 Å. At a charge of 0, with one unpaired electron and 56% of the atoms' spin on one N, it has 4 N at 2.00 to 2.14 Å, where Al had 4 N at 1.89 Å.", "With self-interaction taken out, the study in r²SCAN traps a hole 1.06 eV from the valence-band top, at a charge of 0. Methods can differ by half an eV or more on such a carrier, even on one structure.", "HSE06 often makes so wide a gap too narrow, by a few tenths of an eV or, in the widest, by over 2 eV, so levels may lie further from one edge or both than is given, and one just inside the true gap may be missed.", "The remaining notes are on the crystal's structure and ground state.", "Another structure of this formula, one from the Materials Project in space group Cm, lies 12 meV per atom below the crystal."]}, "run_times": {"this_property": ["Our DFT code, r²SCAN single point (12 atoms, 80 k-points): 8 s on 4 vCPUs (AMD EPYC).", "Our DFT code, HSE06 single point with band energies (12 atoms, 36 k-points, bands at 1 k-point): 21 s on 16 vCPUs (AMD EPYC).", "Our DFT code, r²SCAN single point with band energies (12 atoms, 135 k-points, bands at 4 k-points): 12 s on 4 vCPUs (AMD EPYC).", "Our DFT code, r²SCAN DFPT Γ-point phonons, permittivity and Born charges with their ground state (12 atoms, 80 k-points, further k-points of its own for the field's response): 26 s on 16 vCPUs (AMD EPYC).", "pydefect, finite-size charge corrections, 18 runs: 2 to 4 s each on 4 vCPUs (AMD EPYC), summing to 47 s.", "Its runs, timed or not, include those on the perfect crystal, and the semilocal search for the defect's structures."]}}